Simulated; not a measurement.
{"formula": "TiBr2", "space_group": "P-3m1", "property": "relaxed structure and ground state", "method": {"name": "B3LYP", "program": "dft", "in_general": "The crystal is relaxed with density functional theory in a plane-wave PAW code, using B3LYP, a hybrid functional that was fitted to molecules, with a fifth of exact exchange, with spin. DFT starts from a learned potential's guess (PET-MAD or PET-OMat) where that lies near the starting structure, and from the starting structure too where the guess goes far. A few collinear magnetic orders are tried wherever a moment survives, and the relaxation keeps the starting symmetry unless such an order lowers it. All this is at 0 K, for perfectly ordered crystals, without zero-point energy, spin–orbit coupling, a Hubbard U or long-range dispersion forces. Here r²SCAN relaxes each crystal first and searches its magnetic orders. B3LYP then relaxes it again on a coarser k-mesh, and its energy is corrected to the usual mesh by the change that r²SCAN shows between the two. In HSE06, where we tested it, that leaves an error of about 2 meV per atom in an insulator, and up to 20 in a metal. Where both functionals give a crystal no moments and a gap of over 0.15 eV, and r²SCAN shows that the coarser mesh displaces its structure, that is corrected in the same way."}, "caution": "Some of these results are doubtful; see the notes after them.", "structure": {"cell": {"a": 3.994, "c": 10.397}, "sites": [["Ti", "1a", 0, 0, 0], ["Br", "2d", "1/3", "2/3", 0.1441]], "relaxed_in": "B3LYP", "starting_structure": "a calculated one from the Materials Project", "before_relaxation": {"space_group": "P-3m1", "cell": {"a": 3.881, "c": 6.424}, "sites": [["Ti", "1a", 0, 0, 0], ["Br", "2d", "1/3", "2/3", 0.2349]]}}, "values": {"volume_Å3_per_atom": 47.88, "density_g_per_cm3": 2.4, "band_gap_eV": 3.03, "least_direct_gap_eV": 3.16, "magnetic_order": "antiferromagnetic", "net_spin_moment_μB_per_formula_unit": 0.0, "largest_atomic_spin_moment_μB": 1.64}, "notes_on_the_results": {"notes": ["Relaxed TiBr₂: space group P-3m1, 3 atoms in the primitive cell, 47.88 Å³ per atom, 2.40 g/cm³", "Neighbours: Ti has 6 Br at 2.75 Å [TiBr₆ octahedron, angles 87 to 93°]. Br has 3 Ti at 2.75 Å. The shortest Ti–Ti distance is 3.99 Å.", "The strongest bonds, judged by their lengths, form layers, and the shortest contact between those is Br–Br at 7.75 Å.", "DFT ends in this structure both from the starting structure and from a learned potential's guess.", "Formation energy: −1.539 eV per atom, from hcp Ti (space group P6_3/mmc) and solid Br₂ (space group Cmce).", "Magnetism: undecided, since the states that were compared may fill their orbitals differently. The results here are for the one that ends lowest, which is antiferromagnetic, with no net moment. That doubt is from r²SCAN's search. Spins are opposed in 2/3 of the Ti–Ti pairs at 3.99 Å. The spins form alternating (011) layers, 3.3 Å apart. The moments within atomic spheres, whose radii are about 0.4 of each atom's shortest bond and so grow with it, are Ti ±1.64 μB. r²SCAN searched the magnetic orders from seven collinear starts, and its best with opposed spins was then relaxed in B3LYP, as were parallel spins. In B3LYP it lies 18.3 meV per Ti below them.", "This order strains the crystal by up to 0.2%, which is averaged out in the structure above.", "r²SCAN had relaxed the crystal to 27.67 Å³ per atom.", "Band gap (B3LYP): 3.03 eV, indirect. The least direct gap is 3.16 eV. That is in the zone of the magnetic cell, which is twice as large as the crystal's primitive cell and folds its bands. On this structure r²SCAN's gap is 1.07 eV, and its least direct gap is 1.17 eV."], "on_the_method": {"caveats": ["Its layers, chains or molecules are all but unbound in this functional, so its volume probably depends on where the relaxation stopped."]}}, "run_times": {"this_calculation": ["r²SCAN single point, 19 runs: from 3 s (3 atoms, 196 k-points, light settings) to 14 s (6 atoms, 150 k-points, spin-polarised) on 4 vCPUs, summing to 2.1 min.", "r²SCAN relaxation, 4 runs (3 atoms, spin-polarised): from 4 s (144 k-points, 2 steps) to 13 s (576 k-points, 9 steps) on 4 vCPUs (AMD EPYC), summing to 27 s.", "r²SCAN relaxation, 2 runs (6 atoms, spin-polarised): 6 s (240 k-points, 2 steps) and 8 s (135 k-points, 6 steps) on 16 vCPUs.", "B3LYP single point, 3 runs (spin-polarised): from 10 s (3 atoms, 144 k-points) to 42 s (6 atoms, 36 k-points) on 16 vCPUs, summing to 91 s.", "PBEsol+U single point, 6 runs (spin-polarised): from 2 s (3 atoms, 36 k-points) to 5 s (6 atoms, 15 k-points) on 4 vCPUs (AMD EPYC), summing to 20 s.", "PBEsol+U search for the lowest filling of the orbitals, 3 runs (spin-polarised, light settings): from 2 s (3 atoms, 36 k-points) to 17 s (6 atoms, 15 k-points) on 4 vCPUs (AMD EPYC), summing to 24 s.", "B3LYP single point, 3 runs (spin-polarised): from 20 s (3 atoms, 144 k-points) to 1.9 min (6 atoms, 36 k-points) on 16 vCPUs, summing to 4.0 min.", "B3LYP relaxation, 5 runs (spin-polarised): from 9 s (3 atoms, 72 k-points, 2 steps) to 7.8 min (6 atoms, 72 k-points, 22 steps) on 16 vCPUs, summing to 12 min.", "r²SCAN single point with band energies, 2 runs (6 atoms, 150 k-points, spin-polarised): 8 s (bands at 76 k-points) and 13 s (bands at 55 k-points) on 16 vCPUs (AMD EPYC).", "B3LYP single point with band energies (6 atoms, 25 k-points, bands at 8 k-points, spin-polarised): 31 s on 16 vCPUs (Intel Xeon).", "Together these used 5.1 vCPU-hours."]}}